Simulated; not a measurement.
{"formula": "TiPd3", "space_group": "P6_3/mmc", "property": "relaxed structure and ground state", "method": {"name": "r²SCAN+D3", "program": "dft", "in_general": "The crystal is relaxed with density functional theory in a plane-wave PAW code, using r²SCAN+D3, with spin. That is r²SCAN, a meta-GGA functional, with the D3(BJ) correction for dispersion forces. DFT starts from a learned potential's guess (PET-MAD or PET-OMat) where that lies near the starting structure, and from the starting structure too where the guess goes far. A few collinear magnetic orders are tried wherever a moment survives, and the relaxation keeps the starting symmetry unless such an order lowers it. All this is at 0 K, for perfectly ordered crystals, without zero-point energy, spin–orbit coupling or a Hubbard U. D3 adds an attraction between pairs of atoms, whose strength goes by their elements and their numbers of neighbours. It is used with Becke–Johnson damping and without its three-body term. D4 has one, but its pair terms differ too, since they depend on charges and have other fitted numbers. In the binding between layers, chains or molecules, that difference outweighed the triples in about half of 38 crystals that we compared. For some elements the pairs' strength can change abruptly with the number of neighbours, which put steps of up to 75 meV per atom in the energies of their measured crystals as we scaled the cells. Such steps turned up with Cr, Mn, Fe, Co, Ni, Ge, Mo, Tc, Ru, Pd, In, Sn, W, Re, Tl and Pb, though seldom with some of them."}, "notes": ["The dispersion term of r²SCAN+D3 can change abruptly with an atom's number of neighbours. As we scaled measured crystals' cells, this put steps of up to 2 meV per atom in the energies of some with Pd. We didn't check this crystal or its elements' references for such a step. One could make its cell and energy wrong."], "values": {"volume_Å3_per_atom": 14.5, "density_g_per_cm3": 10.51, "formation_energy_eV_per_atom": -0.672, "band_gap_eV": 0.0, "magnetic_order": "none"}, "structure": {"cell": {"a": 5.474, "c": 8.94}, "sites": [["Ti", "2a", 0, 0, 0], ["Ti", "2c", "1/3", "2/3", 0.25], ["Pd", "6g", 0.5, 0, 0], ["Pd", "6h", 0.8336, 0.6672, 0.25]], "relaxed_in": "r²SCAN+D3", "starting_structure": "a calculated one from the Materials Project", "before_relaxation": {"space_group": "P6_3/mmc", "cell": {"a": 5.514, "c": 8.99}, "sites": [["Ti", "2a", 0, 0, 0], ["Ti", "2c", "1/3", "2/3", 0.25], ["Pd", "6g", 0.5, 0, 0], ["Pd", "6h", 0.8335, 0.667, 0.25]]}}, "notes_on_the_results": {"notes": ["Relaxed TiPd₃: space group P6_3/mmc, 16 atoms in the primitive cell, 14.50 Å³ per atom, 10.51 g/cm³", "Neighbours: Ti1 has 12 Pd at 2.74 Å [cuboctahedron]. Ti2 has 12 Pd at 2.74 Å [anticuboctahedron]. Pd1 has 8 Pd at 2.74 Å and 4 Ti at 2.74 Å [cuboctahedron]. Pd2 has 8 Pd (2 at 2.73 and 6 at 2.74 Å) and 4 Ti at 2.74 Å [anticuboctahedron]. The shortest Ti–Ti distance is 3.87 Å.", "Formation energy: −0.672 eV per atom, from ω-Ti (space group P6/mmm; r²SCAN+D3 puts this form 22 meV per atom lower than hcp Ti) and fcc Pd (space group Fm-3m, ferromagnetic in r²SCAN+D3, unlike the real metal; the moments lower it by about 10 meV per atom).", "Magnetism: no moments. No lower state came from starting with parallel spins.", "Band gap (r²SCAN+D3): none, so it is a metal. The density of states at the Fermi level, averaged over about 0.1 eV, is 0.30 per eV per atom."]}, "run_times": {"this_calculation": ["r²SCAN+D3 single point, 5 runs (16 atoms): from 14 s (196 k-points, spin-polarised, light settings) to 20 s (486 k-points) on 4 vCPUs (AMD EPYC), summing to 82 s.", "r²SCAN+D3 relaxation (16 atoms, 245 k-points, 6 steps): 14 s on 16 vCPUs (Intel Xeon).", "r²SCAN+D3 single point with band energies (16 atoms, 245 k-points, bands at 95 k-points): 12 s on 16 vCPUs (AMD EPYC).", "s-dftd3, D3 dispersion energies at several volumes (16 atoms): 1 s on 4 vCPUs (AMD EPYC).", "Together these used 12 vCPU-minutes."]}}